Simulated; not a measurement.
{"formula": "CsCeSnSe4", "space_group": "P2_1/m", "property": "magnetic ground state among collinear orders", "method": {"name": "r²SCAN+rVV10", "program": "dft", "known_error": "On compounds of Ce, Yb and the actinides in our tests, it told rightly whether a magnet has a net moment or is an antiferromagnet in 29 of 41, and gave moments to 30 of 43 that have no magnetic order. Its competing phases and elements may have used any of our builds. Put on one zero, their energies agreed within 0.13 meV per atom in nine of ten, but about one magnetic run in fifty ended in another state."}, "notes": ["The moments are spins alone, and a site's is that within a sphere whose radius is about 0.4 of its atom's shortest bond.", "The values with spin–orbit coupling rest on a further run, with no atom moved and the spins started along c. All the others leave it out. A small change in Ce's spin doesn't show that the coupling matters little.", "r²SCAN leaves the 4f electron of trivalent Ce at the Fermi level, which can make an insulator a metal. A partly filled 4f shell has several states in r²SCAN, and a calculation can end in one that is up to 0.1 eV per atom above the lowest.", "The moment on Ce is the spin alone, without the orbital moment, which opposes the spin and is usually larger."], "caution": "Some of these results are doubtful; see the notes after them.", "structure": {"cell": {"a": 7.024, "b": 7.178, "c": 9.746, "beta": 108.77}, "sites": [["Cs", "2e", 0.2573, 0.25, 0.4435], ["Ce", "2e", 0.2688, 0.25, 0.945], ["Sn", "2e", 0.7188, 0.25, 0.8286], ["Se", "2e", 0.9219, 0.25, 0.6609], ["Se", "2e", 0.947, 0.25, 0.0863], ["Se", "4f", 0.4736, 0.5176, 0.7937]], "relaxed_in": "r²SCAN+rVV10", "starting_structure": "a calculated one from the Alexandria database"}, "values": {"magnetic_order": "antiferromagnetic", "kind_of_order_is_decided_in_this_method": false, "net_moment_μB_per_formula_unit": 0.0, "site_moments_μB": {"Ce": [1.01, -1.01]}, "with_spin_orbit": {"sizes_of_spin_moments_μB": {"Ce": 1.0}}, "without_it_on_the_same_k_points": {"sizes_of_spin_moments_μB": {"Ce": 1.01}}, "list_of_orders": [{"order": "the ground state's order (spins opposed in half of the Ce–Ce pairs at 4.74 Å, half at 5.53 Å, none at 7.04 Å, all at 7.17 Å and half at 9.05 Å)", "energy_meV_per_magnetic_atom": -12.2}, {"order": "spins opposed in half of the Ce–Ce pairs at 4.74 Å, half at 5.53 Å, all at 7.04 Å, all at 7.17 Å and half at 9.05 Å", "energy_meV_per_magnetic_atom": -12.2}, {"order": "spins opposed in none of the Ce–Ce pairs at 4.74 Å, none at 5.53 Å, none at 7.04 Å, none at 7.17 Å and all at 9.05 Å", "energy_meV_per_magnetic_atom": -0.5}, {"order": "spins opposed in none of the Ce–Ce pairs at 4.74 Å, all at 5.53 Å, all at 7.04 Å, none at 7.17 Å and all at 9.05 Å", "energy_meV_per_magnetic_atom": -0.5}, {"order": "parallel spins", "energy_meV_per_magnetic_atom": 0}, {"order": "spins opposed in all of the Ce–Ce pairs at 4.74 Å, all at 5.53 Å, none at 7.04 Å, none at 7.17 Å and none at 9.05 Å", "energy_meV_per_magnetic_atom": 0.1}]}, "ground_state": {"method": "r²SCAN+rVV10", "program": "dft", "energy_above_hull_meV_per_atom": 7}, "notes_on_the_results": {"notes": ["By their coarse meshes of k-points, the list's energies can be several meV off.", "The magnetic order is undecided, since the states that were compared may fill their orbitals differently. The values are for the one that ends lowest. Spins are opposed in half of the Ce–Ce pairs at 4.73 Å and in half at 5.56 Å. The spins form (010) layers 3.6 Å apart, two up and two down.", "This is the lowest state found from 11 collinear starts. The list's distances and energies, per Ce, are from rougher runs with fewer k-points, on the structure relaxed from parallel spins. With the two compared states relaxed and with the full k-points, this state lies 12.7 meV per Ce below parallel spins. The list leaves out further states, from 0.0 up.", "In our runs on such 4f spins, the parallel order and the best opposed one mostly lie within a few meV, so a difference this large probably comes from another filling of the 4f orbitals. So the order is in doubt.", "Beside the open 4f shell of trivalent Ce, the gap in r²SCAN+rVV10 usually opens at the 4f levels, and one of this size was typically a third of HSE06's in our tests."]}}